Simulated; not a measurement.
{"fragment": "CCHCHCHCCC", "formula": "C7H3", "face": "Mo(110)", "about": "Part of a network of reactions for the thermal atomic layer deposition of Mo on itself. The slab was cut from the crystal at rev-vdW-DF2's lattice (a = 3.149 Å), and is 6.7 Å thick, with its lowest 50% of atoms held. In rev-vdW-DF2's tests of this slab with Cl, CO and an adatom, a finer k-mesh than the energies' moved an energy of adsorption by up to 0.03 eV (1.5%), a wider cell (where the site was the same) by 0.02 eV (0.8%), and more held layers by 0.02 eV (0.9%), where the percentages are of those energies' mean size. ", "method": "Plane-wave PAW DFT. rev-vdW-DF2 made the structures and vibrations, from starts that learned potentials proposed, and r²SCAN+rVV10, optB88-vdW and RPBE are single points on those structures. optB88-vdW is close kin to rev-vdW-DF2, so their agreement shows little, and RPBE has no dispersion, so it binds large fragments too weakly. A star marks what is adsorbed. Each fragment is alone in its cell on a clean face, where a film that grows is crowded and rough. Energies are electronic, with no zero-point energy unless they say so. The slab is Mo64, with its lowest 32 atoms held, in a cell of 1.12 nm² by 22.5 Å, with a dipole correction. Its k-mesh is 2×2 shifted for structures and 3×3 for energies, which are extrapolated from a Gaussian smearing of 0.2 eV. Each energy had a search for lower electronic states. rev-vdW-DF2's also tested for a magnet, and the other methods have spin only where it found one. Free molecules and solids were relaxed in rev-vdW-DF2 too, in cells and meshes of their own, and each method has one cutoff for them and the slab. Atoms count as bonded within 1.22 times the sum of their covalent radii plus 0.1 Å, and hollows of different stacking aren't told apart. Wavenumbers are with the slab held still, so by the reduced mass the stretch of a bond to one of its atoms is too low, by up to about half where that atom is much the lighter.", "search": "The learned potential PET-MAD relaxed 112 starts, which were made by docking it at random sites. It then tried 96 changes to the lowest. Another learned potential relaxed 144 more starts. DFT relaxed 5 of the proposed structures.", "known_errors": ["Against 9 binding energies of H, O and small molecules on Ru, Rh and Ir, derived from measurements, the mean absolute error was 0.33 eV (29% of the mean size) in rev-vdW-DF2, 0.49 (43%) in r²SCAN+rVV10, 0.33 (29%) in optB88-vdW and 0.29 (25%) in RPBE. In rev-vdW-DF2, all of them were too strong. RPBE's error is mostly that of NH₃ and two alkanes, which it binds too weakly or not at all. In rev-vdW-DF2, 7 differences between them of over 0.2 eV (0.61 on average) were 25% off, and 100% had the right sign. So rev-vdW-DF2 missed our pass mark (0.2 eV and 25%, with differences under 50% off and 85% right in sign). Trends between faces are barely tested. No measured case had a halogen, a precursor or a large ligand, or was on Mo or a compound.", "A random 75 early fragments were searched again, about three times as hard and from another seed. In rev-vdW-DF2 that found a state over 0.1 eV lower (3% of a mean formation energy) in 6 of them, by at most 0.8 eV. The larger ones among them had had about 50 to 65 starts on PET-MAD, where later ones have 112."], "first_starts_that_became_something_else_on_PET-MAD": {"cyclo[C(CC)CCHCHCH]*": 3, "cyclo[C(C)CCHCHCHC]*": 2}, "formation_energy_eV": {"reaction": "7 CH4(g) → CCHCHCHCCC* + 12.5 H2(g)", "rev-vdW-DF2": 5.91, "r²SCAN+rVV10": 6.67, "optB88-vdW": 6.09, "RPBE": 8.21, "range": "2.30 eV, 34% of their mean size (0.76 eV without RPBE)", "signs": "agree"}, "in_rev-vdW-DF2": {"bonded": "C to 3 Mo (×4); C to 1 Mo (×3)", "bonds_to_the_slab_Å": {"C1–Mo(s)": [2.04, 2.18, 2.23], "C2–Mo(s)": [2.19, 2.32, 2.44], "C3–Mo(s)": [2.1, 2.32, 2.4], "C4–Mo(s)": [2.3], "C6–Mo(s)": [2.6], "C8–Mo(s)": [2.27], "C10–Mo(s)": [2.04, 2.18, 2.25]}, "own_bonds_Å": {"C1–C2": 1.37, "C2–C3": 1.4, "C3–C4": 1.43, "C4–C6": 1.44, "C6–C8": 1.44, "C8–C10": 1.43}, "bader_charge_e": -2.67, "bader_charges_e": {"C1": -0.68, "C2": -0.46, "C3": -0.46, "C4": -0.12, "C6": -0.12, "C8": -0.13, "C10": -0.84}, "work_function_eV": {"clean": 4.84, "with_it": 4.52}, "d_band_centre_of_the_bonded_atoms_when_clean_eV": -0.21, "largest_move_of_a_slab_atom_Å": 0.21, "wavenumbers_cm-1": "172 173 220 237 260 333 371 395 435 472 490 503 514 522 718 730 772 832 917 943 1113 1189 1199 1307 1340 1376 1499 2988 3033 3051", "poses_and_their_eV_above_it_on_the_structures_mesh": [["C to 3 Mo (×4); C to 1 Mo (×3)", 0.0], ["C to 3 Mo (×2); C to 2 Mo (×2); C to 1 Mo (×3)", 0.18], ["C to 3 Mo (×4); C to 1 Mo (×2)", 0.25], ["C to 3 Mo (×4); C to 2 Mo; C to 1 Mo (×2)", 0.38], ["C to 3 Mo (×3); C to 2 Mo (×2); C to 1 Mo (×2)", 0.4]], "structure_Å": "C1 0.00 0.00 1.40; C2 1.24 -0.55 1.61; C3 2.62 -0.32 1.60; C4 3.76 0.13 2.34; H5 3.70 0.97 3.04; C6 4.91 -0.74 2.42; H7 5.76 -0.33 2.97; C8 4.94 -2.17 2.23; H9 5.73 -2.69 2.79; C10 4.06 -2.89 1.37; Mo(s) 1.48 0.94 0.03; Mo(s) -1.29 0.90 0.10; Mo(s) -0.26 -1.71 0.07; Mo(s) 2.51 -1.83 0.14; Mo(s) 4.23 0.75 0.18; Mo(s) 5.31 -1.70 0.04; Mo(s) 3.38 -4.32 0.08"}, "run_times": ["a search for a fragment's poses with the learned potential PET-MAD (74 atoms): 603 s on 16 vCPUs (Intel Xeon).", "relaxations with a learned potential, and not DFT (74 atoms): 21 s on one shared H100.", "rev-vdW-DF2 relaxation of a slab, 6 runs (64 to 74 atoms): 29 to 271 s each on 16 vCPUs (AMD EPYC, Intel Xeon).", "rev-vdW-DF2 single point on a slab, with a search for lower electronic states, 3 runs (64 to 74 atoms): 19 to 943 s each on 16 vCPUs (AMD EPYC, Intel Xeon).", "r²SCAN+rVV10 single point on a slab, with a search for lower electronic states, 2 runs (64 to 74 atoms): 123 to 452 s each on 16 vCPUs (AMD EPYC, Intel Xeon).", "optB88-vdW single point on a slab, with a search for lower electronic states, 2 runs (64 to 74 atoms): 37 to 71 s each on 16 vCPUs (AMD EPYC, Intel Xeon).", "RPBE single point on a slab, with a search for lower electronic states, 2 runs (64 to 74 atoms): 32 to 39 s each on 16 vCPUs (AMD EPYC).", "rev-vdW-DF2 force constants of an adsorbate by finite differences in the DFT code, 2 runs (74 atoms): 523 to 1,432 s each on 16 vCPUs (AMD EPYC, Intel Xeon)."]}